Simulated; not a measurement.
{"formula": "Ni3AlSi2", "space_group": "P-3m1", "property": "Bader charges", "method": {"name": "r²SCAN, with Bader's analysis of the density", "program": "our DFT code", "known_error": "In our tests on over 100 crystals, our DFT code's and VASP's mean charges of an element differed by 0.01 e in the median, and by about 0.3 e at most, in perchlorates, where our DFT code's match a calculation with all the electrons."}, "notes": ["Sites are numbered by element in the order of the structure's list, and are given only where an element's atoms differ by 0.05 e or more.", "A Bader charge is not an oxidation state: in a salt it's usually smaller, and in an alloy it also counts how the atoms share the space.", "Our own script averages the atoms' charges, and gives any maximum of the density on a bond between two like atoms of a non-metal or metalloid to those atoms.", "Electrons between the atoms, as in an electride, count as an atom's unless the density has a maximum there."], "structure": {"cell": {"a": 3.964, "c": 4.887}, "sites": [["Ni", "1a", 0, 0, 0], ["Ni", "2d", "1/3", "2/3", 0.3023], ["Al", "1b", 0, 0, 0.5], ["Si", "2d", "1/3", "2/3", 0.8156]], "relaxed_in": "r²SCAN", "starting_structure": "a calculated one from the Alexandria database"}, "values": {"mean_charges_e": {"Ni": -0.81, "Al": 2.17, "Si": 0.13}, "charges_of_unlike_sites_e": {"Ni1": -0.6, "Ni2": -0.91}, "mean_basin_volumes_Å3": {"Ni": 12.6, "Al": 4.5, "Si": 12.1}}, "ground_state": {"method": "r²SCAN", "program": "our DFT code", "energy_above_hull_meV_per_atom": 88, "magnetic_order": "none"}, "run_times": {"this_property": ["Our DFT code, r²SCAN single point with Bader charges (6 atoms, 1,470 k-points): 22 s on 4 vCPUs (AMD EPYC)."]}}